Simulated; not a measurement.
{"formula": "Hf2CuZn16", "space_group": "R3m", "property": "plasma frequency and Fermi velocity", "method": {"name": "r²SCAN", "program": "The DFT code and BoltzTraP2 26.3.1", "known_error": "In our tests on 28 metals, its plasma frequencies missed the measured ones by 13% in the median and were mostly too high, most of all in the magnets Fe and FeSn, at 1.7 and 2.6 times the measured."}, "notes": ["BoltzTraP2 interpolated the bands from 663 irreducible k-points. The sums over the Fermi surface are at 300 K, without spin–orbit coupling. The plasma frequency is Drude's, unscreened. All electrons are taken to have one mean free path λ, which isn't calculated. Correlations that make electrons heavier are left out."], "values": {"plasma_frequency_eV": 3.97, "rms_fermi_velocity_1e5_m_per_s": 6.49, "resistivity_times_mean_free_path_1e-16_ohm_m2": 21.3, "lowest_plasma_frequency_eV": 3.91, "highest_plasma_frequency_eV": 4.09, "resistivity_times_mean_free_path_along_best_axis_1e-16_ohm_m2": 21.0, "resistivity_times_mean_free_path_along_worst_axis_1e-16_ohm_m2": 21.5}, "structure": {"cell": {"a": 8.634, "c": 12.735}, "sites": [["Hf", "3a", 0, 0, 0], ["Hf", "3a", 0, 0, 0.3352], ["Cu", "3a", 0, 0, 0.5655], ["Zn", "3a", 0, 0, 0.7668], ["Zn", "9b", 0.1623, 0.8377, 0.15], ["Zn", "9b", 0.1639, 0.8361, 0.4995], ["Zn", "9b", 0.1728, 0.8272, 0.8498], ["Zn", "18c", 0.0341, 0.3674, 0.3326]], "relaxed_in": "r²SCAN", "starting_structure": "a calculated one from the Alexandria database"}, "ground_state": {"method": "r²SCAN", "program": "dft", "energy_above_hull_meV_per_atom": 23, "magnetic_order": "none"}, "notes_on_the_results": {"notes": ["The plasma frequency is 3.91 eV in the ab plane and 4.09 along c, with a root mean square of 3.97. On their own k-mesh, these sums have 0.21 states per eV and atom at the Fermi level.", "The resistivity times λ is 21.5 × 10⁻¹⁶ Ω m² in the ab plane and 21.0 along c, with a harmonic mean of 21.3."]}, "run_times": {"this_property": ["r²SCAN single point with band energies, 7 runs (19 atoms, 175 k-points): from 18 s (bands at 44 k-points) to 1.8 min (bands at 663 k-points) on 16 vCPUs (AMD EPYC), summing to 6.5 min.", "BoltzTraP2, band interpolation and Boltzmann transport, 4 runs (19 atoms, 5 bands): from 4 s (98 irreducible k-points) to 8 s (663 irreducible k-points) on 4 vCPUs (AMD EPYC), summing to 22 s.", "Together these used 1.7 vCPU-hours."]}}